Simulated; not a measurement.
{"formula": "ZnGa2S4", "space_group": "I-4", "property": "relaxed structure and ground state", "method": {"name": "rVV10", "program": "VASP 6.6.1", "in_general": "The crystal is relaxed with density functional theory in VASP, a plane-wave PAW code, using rVV10, a nonlocal van der Waals functional, with spin. DFT starts from a learned potential's guess (PET-MAD or PET-OMat) where that lies near the starting structure, and from the starting structure too where the guess goes far. A few collinear magnetic orders are tried wherever a moment survives, and the relaxation keeps the starting symmetry unless such an order lowers it. All this is at 0 K, for perfectly ordered crystals, without zero-point energy, spin–orbit coupling or a Hubbard U. VASP gives the energies, forces and stresses, and our own optimiser moves the atoms and the cell, with the stress corrected for the finite cutoff."}, "values": {"volume_Å3_per_atom": 21.4, "density_g_per_cm3": 3.69, "formation_energy_eV_per_atom": -0.774, "band_gap_eV": 2.02, "least_direct_gap_eV": 2.02, "magnetic_order": "none"}, "structure": {"cell": {"a": 5.342, "c": 10.497}, "sites": [["Zn", "2a", 0, 0, 0], ["Ga", "2b", 0, 0, 0.5], ["Ga", "2c", 0, 0.5, 0.25], ["S", "8g", 0.2356, 0.2567, 0.6325]], "relaxed_in": "rVV10", "starting_structure": "a calculated one from the Materials Project", "before_relaxation": {"space_group": "I-4", "cell": {"a": 5.309, "c": 10.415}, "sites": [["Zn", "2a", 0, 0, 0], ["Ga", "2b", 0, 0, 0.5], ["Ga", "2c", 0, 0.5, 0.25], ["S", "8g", 0.2409, 0.2506, 0.6301]]}}, "notes_on_the_results": {"notes": ["Relaxed ZnGa₂S₄: space group I-4, 7 atoms in the primitive cell, 21.40 Å³ per atom, 3.69 g/cm³", "Neighbours: Zn has 4 S at 2.37 Å [ZnS₄ tetrahedron]. Ga1 has 4 S at 2.32 Å [GaS₄ tetrahedron]. Ga2 has 4 S at 2.32 Å [GaS₄ tetrahedron, angles 106 to 116°]. S has 2 Ga at 2.32 Å and 1 Zn at 2.37 Å. The shortest Zn–Ga distance is 3.74 Å and Ga–Ga 3.74 Å.", "Formation energy: −0.774 eV per atom, from hcp Zn (space group P6_3/mmc), α-Ga (space group Cmce) and orthorhombic S₈ (space group Fddd).", "Magnetism: no moments survive from a start with parallel spins.", "Band gap (rVV10): 2.02 eV, direct, at Γ."]}, "run_times": {"this_calculation": ["VASP, rVV10 single point, 2 runs (7 atoms): 24 s (32 k-points, spin-polarised, light settings) and 34 s (128 k-points) on 16 vCPUs.", "The learned potential PET-OMat, finite-difference Hessian to precondition DFT's relaxation (7 atoms): 11 s on 4 vCPUs (AMD EPYC).", "VASP, rVV10 relaxation (7 atoms, 32 k-points, 3 steps): 50 s on 16 vCPUs (AMD EPYC).", "VASP, rVV10 single point with band energies (7 atoms, 75 k-points, bands at 108 k-points): 4.6 min on 16 vCPUs (AMD EPYC).", "Together these used 1.7 vCPU-hours."]}}